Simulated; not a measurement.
{"formula": "YAg3Te3", "space_group": "R-3", "property": "band gap under pressure", "method": {"name": "r²SCAN+rVV10, from cells of slightly less and more volume with the shape and atoms relaxed, at 0 K", "program": "dft", "known_error": "In our tests of r²SCAN on nine mostly stiff crystals without moments, the gap's dE/d ln V was on average 1.0 eV from the measured one and its dE/dP 7 meV per GPa, though a soft crystal's error per GPa can be many times that."}, "notes": ["The slopes leave out spin–orbit coupling, which can change them.", "The remaining notes are on the crystal's structure and ground state.", "r²SCAN+rVV10 puts Cu's and Ag's filled d levels too high, so such a compound's gap is typically 0.6 to 1.1 eV too narrow, and can close.", "With spin–orbit coupling a gap in r²SCAN+rVV10 is usually too narrow, so it needn't be nearer the real one than the gap without."], "caution": "Some of these results are doubtful; see the notes after them.", "values": {"gap_slope_with_pressure_meV_per_GPa": 6.6, "gap_slope_with_log_volume_eV": -0.28, "least_direct_gap_slope_with_log_volume_eV": -0.28, "hydrostatic_bulk_modulus_GPa": 42.9}, "structure": {"cell": {"a": 7.726, "c": 21.998}, "sites": [["Ag", "18f", 0.0058, 0.3626, 0.3693], ["Y", "6c", 0, 0, 0.1677], ["Te", "18f", 0.0007, 0.3187, 0.5734]], "relaxed_in": "r²SCAN+rVV10", "starting_structure": "a calculated one from the Open Quantum Materials Database"}, "ground_state": {"method": "r²SCAN+rVV10", "program": "dft", "energy_above_hull_meV_per_atom": 11, "band_gap_eV": 1.38, "band_gap_with_spin_orbit_eV": 1.13, "magnetic_order": "none"}, "notes_on_the_results": {"notes": ["With 2% less and more volume (steps of 0.02 in ln V), and the shape and atoms relaxed, the pressure changes by +0.90 and −0.82 GPa, which is a bulk modulus of 42.9 GPa. Each 1% of volume changes a by 0.36% and c by 0.29%.", "The r²SCAN+rVV10 gap changes by +5 meV when squeezed and by −6 meV when stretched, so dE/d ln V is −0.28 eV and dE/dP is 6.6 meV per GPa.", "The gap stays direct, so the least direct gap has nearly the same slope.", "A slope of under 1 eV in the volume is within the method's error, so even its sign is unsure."]}, "run_times": {"this_property": ["r²SCAN+rVV10 relaxation in a fixed cell, 5 runs (14 atoms, 100 k-points): from 9 s (1 step) to 16 s (4 steps) on 16 vCPUs (AMD EPYC), summing to 64 s.", "r²SCAN+rVV10 single point with band energies, 3 runs (14 atoms, bands at 14 k-points): from 15 s (3×3×3 k-mesh) to 17 s (25 k-points) on 4 vCPUs (AMD EPYC), summing to 47 s.", "Together these used 20 vCPU-minutes."]}}